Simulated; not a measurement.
{"fragment": "H", "formula": "H", "covered_by": "Cl*, 11 in the cell, or 9.9 a nm²", "face": "CoSi₂(111)", "about": "Part of a network of reactions for the thermal atomic layer deposition of CoSi2 on itself. The slab was cut from the crystal at rev-vdW-DF2's lattice (a = 5.349 Å), and is 10.7 Å thick, with its lowest 50% of atoms held and Si outermost. In rev-vdW-DF2 it had the lowest surface energy of 18 endings of 9 low-index faces that aren't polar, each in its smallest cell, at chemical potentials midway between those of the film's equilibria with its two neighbouring solids. In rev-vdW-DF2's tests of this slab with Cl, CO and an adatom, a finer k-mesh than the energies' moved an energy of adsorption by up to 0.02 eV (1.6%), a wider cell (where the site was the same) by 0.01 eV (1.2%), and more held layers by 0.09 eV (7.5%), where the percentages are of those energies' mean size.", "method": "Plane-wave PAW DFT in our DFT code. rev-vdW-DF2 made the structures and vibrations, from starts that learned potentials proposed, and r²SCAN+rVV10, optB88-vdW and RPBE are single points on those structures. optB88-vdW is close kin to rev-vdW-DF2, so their agreement shows little. RPBE has no dispersion, so it binds large fragments too weakly, to the slab and to each other. A star marks what is adsorbed. Energies are electronic, with no zero-point energy unless they say so. PET-MAD ran with D3 dispersion. The slab is Co36Si72, with its lowest 54 atoms held, in a cell of 1.12 nm² by 27.5 Å, with a dipole correction. Its k-mesh is 2×2 shifted for structures and 3×3 shifted for energies, which are extrapolated from a Gaussian smearing of 0.2 eV. Each energy had a search for lower electronic states. rev-vdW-DF2's also tested for a magnet, and the other methods have spin only where it found one. In a bond or a structure the slab's atoms are marked (s) and the layer's (l), and z is from the slab's highest atom under the layer alone. Atoms count as bonded within 1.22 times the sum of their covalent radii plus 0.1 Å, and hollows of different stacking aren't told apart. Wavenumbers are with the slab held still, so by the reduced mass the stretch of a bond to one of its atoms is too low, by up to about half where that atom is much the lighter. The layer is held still too, so the stretch of a heavy atom's bond to one of its light atoms can be several times too low. The layer's copies are spectators, and whatever the equation names is added to them. Every structure has that same count, which stay whole on the slab but are arranged anew, and its energy is taken against the layer alone, as its own search arranged it, which needn't be the lowest way. What is added can squeeze the spectators into the rest of a small cell, which can cost more than on a wide face at this coverage. Only a metal atom that is added, bare or in a complex, may bond to spectators, and not if one of its ligands is their like. Any other bond to one counts as another species, and so as another step. Whether such a layer would form, or last at a process's temperature, isn't tested here.", "the_layer_alone_in_rev-vdW-DF2": {"copies_by_their_bonds": {"Cl to 1 Si": 9, "Cl to 1 Co and 1 Si": 2}, "it_rebuilds_the_face": "It moves atoms of the slab by up to about 1.5 Å."}, "known_errors": ["Against 9 binding energies of H, O and small molecules on Ru, Rh and Ir, derived from measurements, the mean absolute error was 0.33 eV (29% of the mean size) in rev-vdW-DF2, 0.49 (43%) in r²SCAN+rVV10, 0.33 (29%) in optB88-vdW and 0.29 (25%) in RPBE. In rev-vdW-DF2, all of them were too strong. RPBE's error is mostly that of NH₃ and two alkanes, which it binds too weakly or not at all. In rev-vdW-DF2, 7 differences between them of over 0.2 eV (0.61 on average) were 25% off, and 100% had the right sign. So rev-vdW-DF2 missed our pass mark (0.2 eV and 25%, with differences under 50% off and 85% right in sign). Trends between faces are barely tested. No measured case had a halogen, a precursor or a large ligand, or was on Mo or a compound.", "That check is of clean faces. Among spectators only two values were checked, water's binding among O on Ru and CO's barrier to burning among O on Rh (with 0.44 of a layer, against the measured 0.5), and the mean absolute error was 0.18 eV (20% of the mean size) in rev-vdW-DF2, 0.33 (37%) in r²SCAN+rVV10, 0.18 (21%) in optB88-vdW and 0.27 (30%) in RPBE. These are too few for a pass.", "A lower arrangement may exist. A fragment that is no step's reactant has seldom had such a start.", "Of 161 random states and tops on covered faces, a search twice as long from another seed found one lower by over 0.1 eV for 29 (18%), by 1.12 eV at most, and only a higher one for 25. It found one for 1 of the 2 that had none.", "In 14 random cases with no spin in the narrower cells, VASP's r²SCAN+rVV10 gave the saddles' heights over their two ends within 0.008 eV of this program's on average (1.0% of their mean size), and 0.04 eV at worst."], "search": "The learned potential PET-MAD relaxed 121 starts, and then 64 changes to the lowest. Some were set aside, as it bonded to a spectator (9 starts); a spectator rose out of contact with the slab (1 start). Another learned potential relaxed the lowest again. DFT relaxed 5 of the proposed structures.", "reaction": "0.5 H2(g) → H*", "its_energy_eV": {"covered": {"rev-vdW-DF2": -0.2, "r²SCAN+rVV10": -0.08, "optB88-vdW": -0.29, "RPBE": -0.11, "range": "0.21 eV, 124% of their mean size (0.21 eV without RPBE)", "signs": "agree"}, "clean": {"rev-vdW-DF2": -0.35, "r²SCAN+rVV10": -0.5, "optB88-vdW": -0.31, "RPBE": -0.27}}, "rise_from_the_clean_face_eV": {"rev-vdW-DF2": 0.16, "r²SCAN+rVV10": 0.42, "optB88-vdW": 0.02, "RPBE": 0.16, "range": "0.40 eV, 211% of their mean size (0.40 eV without RPBE)", "signs": "too near zero to tell"}, "in_rev-vdW-DF2": {"bonded": "H to 1 Co and 1 Si", "bonded_on_the_clean_face": "H to 1 Co and 1 Si", "bonds_to_the_slab_Å": {"H1–Co(s)": [1.52], "H1–Si(s)": [1.76]}, "bader_charge_e": -0.35, "work_function_eV": {"the_layer_alone": 5.8, "with_it": 5.81}, "wavenumbers_cm-1": "481 901 1854", "to_the_nearest_spectators_Å": ["H1–Cl(l) 2.65", "H1–Cl(l) 2.70", "H1–Cl(l) 2.85"], "structure_Å": "H1 0.00 0.00 0.36; Co(s) 0.28 0.51 -1.05; Si(s) -1.74 0.14 0.20; Cl(l) -1.74 0.80 2.18; Cl(l) -1.84 -1.90 0.88; Cl(l) 2.47 -0.76 1.55"}, "notes_on_the_results": {"doubts": ["H*, with the layer, moves an atom of the slab by about 1.44 Å, so it doesn't simply lie on the face as that was cut."]}, "run_times": ["a search for a fragment's layers with the learned potential PET-MAD (126 atoms): 2,509 s on 16 vCPUs (AMD EPYC).", "anneals by molecular dynamics, and relaxations with a learned potential, and not DFT (119 atoms): 93 s on one shared H100.", "relaxations with a learned potential, and not DFT, 2 runs (119 to 120 atoms): 1 to 2 s each on one shared H100.", "rev-vdW-DF2 relaxation of a slab in our DFT code, 10 runs (119 to 120 atoms): 112 to 777 s each on 16 vCPUs (AMD EPYC, Intel Xeon).", "rev-vdW-DF2 single point on a slab in our DFT code, with a search for lower electronic states, 4 runs (119 to 120 atoms): 58 to 1,271 s each on 16 vCPUs (AMD EPYC, Intel Xeon).", "a search for a fragment's poses with the learned potential PET-MAD (109 atoms): 80 s on 16 vCPUs (Intel Xeon).", "a search for a fragment's poses among spectators with the learned potential PET-MAD (120 atoms): 1,030 s on 16 vCPUs (Intel Xeon).", "r²SCAN+rVV10 single point on a slab in our DFT code, with a search for lower electronic states, 2 runs (119 to 120 atoms): 208 to 421 s each on 16 vCPUs (AMD EPYC, Intel Xeon).", "optB88-vdW single point on a slab in our DFT code, with a search for lower electronic states, 2 runs (119 to 120 atoms): 45 to 83 s each on 16 vCPUs (AMD EPYC).", "RPBE single point on a slab in our DFT code, with a search for lower electronic states, 2 runs (119 to 120 atoms): 52 to 59 s each on 16 vCPUs (AMD EPYC).", "rev-vdW-DF2 force constants of an adsorbate by finite differences in our DFT code (120 atoms): 216 s on 16 vCPUs (Intel Xeon)."]}